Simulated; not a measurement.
{"formula": "SbSeI", "space_group": "Pnma", "property": "orbital make-up of the electronic states", "method": {"name": "r²SCAN+rVV10, with Löwdin's projections of the states", "program": "our DFT code", "known_error": "In our tests on 61 crystals, our DFT code and VASP agreed within 0.05 eV on a centre and 1 point on a share nine times in ten, but another choice of orbitals often changes a share by 10 to 60% of itself, and typically moves a centre by 0.1 eV, or by 0.3 for an early metal's d and 0.7 for a metal's p."}, "notes": ["Our DFT code projects the states on free atoms' orbitals, made orthogonal by Löwdin's method, and our own script averages over energy, so counts and shares are approximate.", "A shell's centre is the mean energy of the middle 80% of its filled states, over all its element's atoms, and its marks are the means around their 10% and 90% points. Its count includes its share of the bonds, so a formally empty shell has one too.", "Energies are from the valence-band top, and states are counted down to −17 eV. A shell may have gaps between its marks, so its centre is a mean and needn't be a level. Weight in a distant band can pull a mark far out, and the centre too.", "The shares of the highest filled and the lowest empty state are means over any states that are degenerate with them. Those within 0.3 eV can differ, since a flatter band nearby can outweigh that state.", "The rest of the states lies in shells that aren't named, such as most elements' outer s, or in no orbital, as between the atoms.", "These states are calculated without spin–orbit coupling, which would split I 5p, Sb 5p and Se 4p.", "The remaining notes are on the crystal's structure and ground state.", "The gap in r²SCAN+rVV10 is typically 20 to 30% too narrow, by our tests.", "With spin–orbit coupling a gap in r²SCAN+rVV10 is usually too narrow, so it needn't be nearer the real one than the gap without."], "values": {"filled_shells": {"Sb 5s": {"electrons_per_atom": 1.9, "centre_eV": -8.05, "lower_mark_eV": -12.0, "upper_mark_eV": -1.4}, "Sb 5p": {"electrons_per_atom": 2.5, "centre_eV": null, "lower_mark_eV": null, "upper_mark_eV": -1.2}, "Se 4p": {"electrons_per_atom": 4.4, "centre_eV": -2.39, "lower_mark_eV": null, "upper_mark_eV": -0.5}, "I 5p": {"electrons_per_atom": 5.3, "centre_eV": -1.64, "lower_mark_eV": -3.7, "upper_mark_eV": -0.4}}, "shares_within_0.3_eV_of_the_valence_band_top_percent": {"I 5p": 45, "Se 4p": 36, "Sb 5s": 10, "Sb 5p": 8, "the rest": 2}, "shares_within_0.3_eV_of_the_conduction_band_bottom_percent": {"Sb 5p": 63, "I 5p": 13, "Se 4p": 11, "Sb 5s": 2, "the rest": 12}, "shares_of_the_highest_filled_state_percent": {"I 5p": 46, "Se 4p": 40, "Sb 5s": 7, "Sb 5p": 4, "the rest": 2}, "shares_of_the_lowest_empty_state_percent": {"Sb 5p": 68, "I 5p": 8, "Se 4p": 8, "Sb 5s": 2, "the rest": 15}}, "structure": {"cell": {"a": 8.833, "b": 4.14, "c": 10.506}, "sites": [["Sb", "4c", 0.1151, 0.25, 0.1293], ["Se", "4c", 0.3355, 0.25, 0.4539], ["I", "4c", 0.0158, 0.25, 0.6744]], "relaxed_in": "r²SCAN+rVV10", "starting_structure": "a measured one from the Crystallography Open Database"}, "ground_state": {"method": "r²SCAN+rVV10", "program": "our DFT code", "energy_above_hull_meV_per_atom": 0, "magnetic_order": "none"}, "notes_on_the_results": {"notes": ["Part of Sb 5p lies far down, among the s bands, which pull its lower mark down to −10.1 eV, and can pull its centre too, which comes out at −3.53 eV, so neither is given as a value.", "Part of Se 4p lies far down, among the s bands, which pull its lower mark down to −5.9 eV, so that isn't given as a value."]}, "run_times": {"this_property": ["Our DFT code, r²SCAN+rVV10 single point with density of states (12 atoms, 54 k-points, 588-point k-mesh for the density of states): 36 s on 16 vCPUs (AMD EPYC)."]}}